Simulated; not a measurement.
{"film": "amorphous In–Ga oxide (In:Ga = 3:1)", "defect": "a doubly ionised oxygen vacancy", "series": "Oxygen vacancies in whole cells of amorphous In–Ga–Zn oxides, from film to film", "method": "Plane-wave PAW DFT in our DFT code, at the one k-point (¼, ¼, ¼) and at the film's own fixed lattice. r²SCAN found the structures, with the middle of a smooth cutoff at 330 eV in the searches and then at 540 eV. HSE06, DD-PBE0 and HISS are single points at those structures, at 510 eV. DD-PBE0 has 1/ε∞ = 0.255 of exact exchange, by the film's calculated ε∞, and HISS is a double range-separated hybrid. An even number of electrons was relaxed without spin, and then tested for a lower magnetic state in r²SCAN, but not in the hybrids. \"HSE06, relaxed\" has each structure converged again in HSE06. The search alone was at the k-point (½, ½, ½). A site is named by the metals about its O in the perfect film. A vacancy's site is the O's place that is left over when all O are matched to those by the least movement. The vacancy was relaxed at every O, and again with each near O halfway into it. Further starts came from a learned potential, which relaxed nine hard shakes at every O, and annealed the 16 lowest sites for 16 ps at up to 900 K. The neutral vacancy was relaxed at every O and about the lowest ionised forms, with metals drawn together, but had no anneal of its own, which may raise the level. A neutral form counts only if it keeps its electrons, though one that gives them to the conduction band may lie lower. A minimum or a hop wasn't kept if its atoms that move over 0.5 Å (16 or more, for a neutral form) form a chain across the cell, and so join their own images. A glass can relax for good when it's disturbed. So at low or limiting minima the defect was undone and the film relaxed, and any gain of over 0.05 eV was added back there, and at each minimum that is nearer to that film than to the first. That test can miss a gain, so a low site may still owe some of its depth to one. It can also find a gain that a form hadn't taken, which puts that form too high. A vacancy's O was put back in its own place and in other holes, 24 of them for the lowest sites. A minimum's chain across the cell was counted from the first film. But once the search had ended, up to two refused minima of charge +2 were tested further, if they lay over 0.05 eV under the lowest and had no chain as counted from a film that had relaxed for good. Each was kept if it stayed that low after more tests for a gain, and also after allowing for its change against plain vacancies in a cell four times as large. A gain that those tests found was also added back at any kept minimum that is nearer to its film than to every earlier one. The table's energies are r²SCAN single points at 540 eV on the search's structures. An O's lowest minimum may also be one that the search for hops came upon, and the low sites were searched hardest. The cell's lowest were relaxed again at 540 eV. A linear fit of ours, of the hybrids' energies to interatomic distances, then picked any further minima of charge +2 that a hybrid might put under the lowest, and up to three of those were converged too. One was passed over if it lay in another relaxed film, or if its own or a neighbour's undoing showed a gain in r²SCAN, or by that fit one of over half its depth in a hybrid. No value is the fit's. A formation energy has the Fermi level at the same method's conduction edge, with the atoms at rest, counts O from ½O₂ and H from ½H₂, and has Kumagai and Oba's correction for a charge's images, as the mean over the cell's converged structures at that charge. The level is the Fermi level at which the lowest forms that were found at the two charges tie, wherever they lie in the cell. It's counted from that edge, so one in the gap is negative. Lengths, charges and harmonic wavenumbers are r²SCAN's. In, Ga and Zn count as bonded to O within 2.65, 2.35 and 2.5 Å, and to H within 2.45, 2.2 and 2.25. A bond to O is broken or made if it passes that by 0.15 Å on both sides.", "film's_making": "The film is modelled by 8 cubic, periodic and stoichiometric cells of 180 atoms, with no surface and no hydrogen of their own. A learned potential cooled each from a melt, at 10 K/ps from 1,900 to 700 K, at no pressure. r²SCAN relaxed the cells to zero pressure, though a cube keeps a shear stress of about 1 GPa, and aged them: it put a vacancy (neutral, and +2) or a proton at each O, or a hydride beside each metal atom, relaxed, undid that and relaxed again, and kept any form that was over 0.04 eV lower with no O–O or metal–metal bond. A wider search can still find lower ones. A sputtered or ALD film isn't made so, and its structure may differ.", "known_errors": "In six cells of different compositions, r²SCAN's search for the ionised vacancy went on with more starts at every O, about 65% more hops and a longer anneal at 1,000 K, which lowered the lowest site in two, by 0.05 and 0.15 eV (2 and 10% of the long-range barrier). None of those cells was of lowered density. A minimum that is nearer to several relaxed films than to the first takes the greatest of their gains, which may be too much. At the search's own sites every method takes r²SCAN's gain, which the lowest has in about a third of the cells. Some of a site's depth in a hybrid may be a gain of the film's that r²SCAN lacks. The remaining tests were of defects at single sites in such films. Forms in five compositions were relaxed again in cells eight times as large, in r²SCAN at the lower cutoff and with no new search. Some bare vacancies then gave their electrons to the band, and fell by 0.4 to 1.5 eV (30% of r²SCAN's gap or more), so the small cell can hold forms that a film wouldn't. They were all three neutral ones whose filled level lay within 0.3 eV of the conduction edge, three of 13 from there to 0.7, and seven of nine at +1 within 0.6, but none of 13 deeper forms. With electrons kept at the defect, 39 levels moved by 0.05 eV (root mean square; 4% of that gap), and 81 formation energies by 0.06, but 20 others, in which more than five atoms move over 0.5 Å, by 0.18 (15%). At the same structures, 16 r²SCAN levels differed in VASP by 0.04 eV, and 40 formation energies by 0.07 (root mean squares; 3 and 5% of the gap). From each method's conduction edge, 29 levels lay on average 0.57 eV higher in r²SCAN than in the RPA with G₀W₀'s edge, and 0.40 higher in HSE06 (19 and 14% of G₀W₀'s gap). DD-PBE0's and HISS's differed from the RPA's by 2 and 5% of it (root mean squares), though their gaps are 17% wider.", "lab_check": "We found no measured thermodynamic level or formation energy of this defect in an amorphous film, so those and their trends with composition are unchecked. In crystalline ZnO, each method makes the vacancy deep, with no stable +1 charge, as is observed. Its filled level's depth there was 32% (1.0 eV) less than its absorption peak's energy in HSE06, which misses our bar of 0.8 eV, and 9 to 11% less in DD-PBE0 and HISS. With no bar set, 53 neutral vacancies' filled levels in amorphous InGaZnO₄ were compared with the mean optical depths of states in two sorts of transistor, which were put down to vacancies only by comparison with DFT. On average HSE06's were 17 and 31% too shallow, DD-PBE0's 36 and 13% too deep, and HISS's within 15%. HSE06's gap of amorphous InGaZnO₄ is 21% under measured ones, and DD-PBE0's and HISS's are 8 to 9% over.", "cell": {"name": "cell 6", "atoms": "In54 Ga18 O108", "side_Å": 13.28, "film's_density_g/cm³": 6.51, "defects_per_cm³": "4e+20"}, "table_in_r²SCAN": {"columns": "the O that was taken out and its metals; after a plain relaxation, the O whose place is vacant, the furthest move of an atom in Å and the energy; and the energy of the lowest minimum that was found with the first O's place vacant. Energies are in eV, over the table's lowest.", "rows": ["72 In4 137 2.5 0.46 none", "73 In2Ga2 73 1.0 0.73 0.73", "74 Ga4 74 0.6 0.70 0.70", "75 In3 75 0.4 1.90 1.80", "76 In4 76 0.9 0.47 0.47", "77 In2Ga 171 2.4 1.06 none", "78 In2Ga 78 1.0 1.15 1.15", "79 In3Ga 108 2.4 0.68 1.95", "80 In2Ga 80 0.6 2.15 2.15", "81 In3 81 0.7 1.20 1.09", "82 In3 82 1.0 1.17 0.91", "83 In4 83 0.7 1.00 0.88", "84 In2Ga 84 1.1 0.58 0.58", "85 In3Ga 85 0.8 2.32 2.32", "86 In3Ga 86 0.7 1.23 1.23", "87 In4 87 0.9 1.51 1.40", "88 In2Ga 88 0.8 1.97 1.97", "89 In4 89 0.6 1.61 1.54", "90 In3 90 1.1 0.85 0.40", "91 In3Ga 91 0.8 1.35 1.35", "92 In3Ga 92 0.4 1.66 1.63", "93 In2Ga 93 0.9 1.97 1.97", "94 In3Ga 94 0.6 3.10 3.10", "95 In3Ga 125 1.9 1.69 none", "96 In4 96 0.9 1.16 1.16", "97 InGa2 97 1.3 1.71 1.71", "98 In3 112 2.6 0.83 1.60", "99 In4 99 0.8 1.50 1.50", "100 In2Ga2 100 0.8 1.94 1.68", "101 In3 101 0.4 2.06 2.06", "102 In3Ga 112 2.1 0.73 1.78", "103 In4 127 2.6 0.28 1.20", "104 In4 104 0.9 0.17 0.00", "105 In3 105 0.5 1.42 1.25", "106 In4 168 1.9 1.57 2.37", "107 In3Ga 177 1.5 1.26 1.18", "108 In2Ga2 108 0.9 0.68 0.68", "109 In3Ga 164 1.9 0.28 none", "110 In4 110 0.7 1.08 0.99", "111 In3 111 1.4 0.90 0.27", "112 In4 112 0.8 0.83 0.73", "113 In4 113 0.4 1.30 1.27", "114 In2Ga 114 0.4 0.68 0.68", "115 In2Ga 115 0.6 2.07 1.27", "116 In2Ga2 116 0.7 3.25 3.25", "117 Ga2 114 2.8 0.68 none", "118 In3Ga 118 0.6 0.29 0.27", "119 In2Ga 118 2.6 0.29 3.67", "120 In3Ga 137 2.2 0.46 none", "121 In3 121 1.2 1.29 1.29", "122 In3 122 0.7 2.10 1.71", "123 In3Ga 123 1.1 1.42 1.19", "124 In2Ga 164 2.6 0.28 none", "125 InGa2 125 1.1 1.69 1.18", "126 InGa2 126 1.4 1.62 1.62", "127 In4 127 0.7 0.28 0.27", "128 In3 128 1.1 1.35 1.14", "129 In4 129 0.7 1.80 1.80", "130 In4 83 2.3 1.00 none", "131 In2Ga2 131 1.0 1.57 1.57", "132 In2Ga 132 1.4 1.89 1.89", "133 In3 133 0.5 1.38 1.37", "134 In3Ga 134 1.3 2.14 2.04", "135 In2Ga 135 0.9 1.29 1.29", "136 In2Ga 136 0.7 1.78 1.55", "137 In4 137 1.0 0.46 0.46", "138 In2Ga2 175 1.5 0.80 none", "139 In2Ga 139 0.9 1.77 1.70", "140 In2Ga 140 0.8 2.21 2.21", "141 In2Ga 141 1.0 1.23 1.23", "142 In4 144 2.5 1.00 2.44", "143 In3Ga 143 0.7 0.61 0.17", "144 In4 144 0.7 1.02 0.45", "145 In2Ga 145 1.0 2.36 2.24", "146 In3Ga 146 0.9 0.85 0.85", "147 In3 127 2.4 0.28 1.98", "148 In2Ga 148 0.9 1.45 1.45", "149 In3 149 0.6 1.91 1.88", "150 In3 112 3.8 0.83 none", "151 In2Ga 84 1.7 0.59 0.75", "152 In3Ga 84 2.5 0.58 1.12", "153 In4 153 0.9 0.61 0.36", "154 InGa2 154 0.9 1.57 1.57", "155 In3 155 0.7 2.11 1.70", "156 In2Ga2 156 0.6 0.89 0.89", "157 In3 157 0.7 2.37 2.26", "158 In4 158 1.4 1.05 0.87", "159 In2Ga 159 0.5 2.34 2.34", "160 In4 160 0.4 1.64 1.60", "161 In4 161 0.9 1.88 1.80", "162 InGa2 74 2.3 0.72 1.14", "163 In3Ga 163 0.4 1.13 1.13", "164 In2Ga2 164 0.7 0.28 0.28", "165 In4 165 1.6 2.51 2.51", "166 In2Ga 166 0.9 1.71 1.71", "167 In4 143 2.5 0.61 1.87", "168 In4 168 1.2 1.57 1.57", "169 In3 169 0.8 1.53 1.53", "170 InGa2 123 1.6 1.37 none", "171 In3Ga 171 0.7 1.06 1.06", "172 In3Ga 172 0.5 0.79 0.38", "173 InGa2 173 0.6 3.02 3.02", "174 In2Ga 174 1.2 1.51 1.51", "175 InGa2 175 0.8 0.87 0.80", "176 In3Ga 137 2.6 0.46 1.43", "177 In4 177 0.5 1.06 1.06", "178 In3 178 0.4 2.11 1.93", "179 In2Ga 179 1.1 1.74 1.49"], "after_a_plain_relaxation": {"mean_eV": 1.29, "standard_deviation_eV": 0.67, "mean_by_metals_eV": {"In4": "1.09 at 27 sites", "In3Ga": "1.15 at 21 sites", "In2Ga2": "1.27 at 8 sites", "In3": "1.45 at 19 sites", "In2Ga": "1.48 at 23 sites", "InGa2": "1.57 at 8 sites"}}}, "cell's_gap_eV": {"r²SCAN": 1.39, "HSE06": 2.37, "DD-PBE0": 3.1, "HISS": 3.29, "HSE06, relaxed": 2.41}, "lowest_at_charge_+2": [{"site": "O 104 (In4)", "its_metals_in_the_perfect_film_(and_how_many_O_each_has)": "In at 2.14 Å (5 O), In at 2.14 Å (5 O), In at 2.15 Å (5 O), In at 2.15 Å (6 O)", "film's_change": {"furthest_move": "In by 1.22 Å", "move_over_0.5_Å": "5 In, 14 O and 1 Ga", "bonds_broken": "6 In–O and 2 Ga–O", "bonds_made": "11 In–O and 2 Ga–O"}, "atoms_within_3.5_Å_xyz": "In 0.84 -1.72 0.55; O -1.53 0.66 -1.12; O -1.02 -1.54 1.29; O 0.97 1.11 1.74; O 0.38 -1.92 -1.44; In -2.48 -0.21 0.51; O 2.49 -0.49 -0.41; In 2.12 1.63 0.07; In -1.22 -0.99 -2.41; O 0.95 2.31 -1.52; In -1.15 2.70 -1.43; O -2.32 1.02 2.32", "formation_energy_eV": {"r²SCAN": 1.41, "HSE06": 1.51, "DD-PBE0": 2.17, "HISS": 2.52, "HSE06, relaxed": 1.55}, "notes": ["The site and the change that are given are counted from the first film, by which this form spans the cell. It lies nearer to a film that has itself relaxed, in which it's the vacancy of an O on In2Ga, 9.2 Å from that site, and moves 2 atoms by over 0.5 Å. It was kept after the search had ended, so no hop from it or neutral form about it was tried, and the barrier and D take the search's way across, which wasn't sought in its own film.", "In r²SCAN at the search's settings it lies 0.09 eV (7% of the long-range barrier) under the lowest site that the search kept. Relaxed again in a cell four times as large, where its form may change, it falls by 0.04 eV (3%) against plain vacancies, which isn't included.", "Its own film has gained 0.32 eV in the search's r²SCAN, and at the higher cutoffs 0.31 eV in r²SCAN, 0.41 eV in HSE06, 0.41 eV in DD-PBE0 and 0.49 eV in HISS. Each method had its own gain added back, with HSE06's for relaxed HSE06. For D that gain is a free energy, with both films' vibrations, and is never under zero. The search's own sites lack those corrections, so their shares of the time don't quite compare, and for D at the edge the neutral form has the vibrations of the lowest of them."]}, {"site": "O 104 (In4)", "its_metals_in_the_perfect_film_(and_how_many_O_each_has)": "In at 2.14 Å (5 O), In at 2.14 Å (5 O), In at 2.15 Å (5 O), In at 2.15 Å (6 O)", "film's_change": {"furthest_move": "O by 1.43 Å", "move_over_0.5_Å": "6 O and 1 In", "bonds_broken": "4 In–O and 2 Ga–O", "bonds_made": "3 In–O"}, "atoms_within_3.5_Å_xyz": "O 0.83 -0.68 -1.01; In 0.57 -1.92 0.59; In 1.81 1.24 -0.18; In -0.75 0.19 -2.15; O 0.99 1.15 1.72; O -1.18 -1.52 1.38; In -2.55 -0.12 0.52; O -2.08 1.37 -0.95; O 0.51 2.06 -1.66; O -2.35 -1.19 -1.39; O -2.29 1.06 2.28; O 3.38 -0.23 -0.46", "formation_energy_eV": {"r²SCAN": 1.51, "HSE06": 1.47, "DD-PBE0": 2.13, "HISS": 2.34, "HSE06, relaxed": 1.49}}], "lowest_at_charge_0,_from_228_starts": [{"site": "O 147 (In3)", "trapped_electrons": {"of_the_highest_filled_level": "In with 4 O has 20% (and gains 0.59 e), In with 4 O has 17% (and gains 0.48 e)", "closest_of_those_metals": "In–In at 2.86 Å, against 3.46 in the perfect film"}, "film's_change": {"furthest_move": "In by 0.38 Å", "bonds_made": "1 Ga–O"}, "atoms_within_3.5_Å_xyz": "In -0.86 0.80 -1.24; In -0.66 0.64 1.62; O 0.51 -1.21 2.13; O -0.31 -1.19 -2.34; In 0.71 -2.38 -0.91; O -0.96 -2.75 0.20; O 0.78 1.38 -2.47; O 2.35 -1.12 -1.42; In 2.50 -0.87 1.51; O 2.87 1.01 0.73; O -1.52 2.81 -0.88; O 0.22 2.71 2.16; O -3.39 -0.71 0.26", "formation_energy_eV": {"r²SCAN": 2.41, "HSE06": 2.18, "DD-PBE0": 2.21, "HISS": 2.58, "HSE06, relaxed": 2.15}}, {"site": "O 105 (In3)", "trapped_electrons": {"of_the_highest_filled_level": "In with 4 O has 22% (and gains 0.68 e), In with 5 O has 15% (and gains 0.43 e)", "closest_of_those_metals": "In–In at 2.96 Å, against 3.90 in the perfect film"}, "film's_change": {"furthest_move": "In by 0.63 Å", "move_over_0.5_Å": "1 In", "bonds_made": "1 In–O"}, "atoms_within_3.5_Å_xyz": "In 1.20 -0.15 -0.72; In -1.12 -0.80 1.00; O 0.70 1.92 -1.33; In -1.39 2.02 -0.94; O -2.57 0.52 -0.16; O -0.67 0.39 2.75; O -1.41 0.23 -2.76; O -2.19 -2.16 -0.61; O 1.77 -2.26 -1.39; O 3.21 -0.37 0.02; O -0.60 -2.81 1.48; O 1.69 -0.02 -2.83; In 0.92 -3.27 0.23; O -1.23 3.10 0.85", "formation_energy_eV": {"r²SCAN": 2.6, "HSE06": 2.4, "DD-PBE0": 2.43, "HISS": 2.88, "HSE06, relaxed": 2.38}}], "level_(+2/0)_from_the_conduction_edge_eV": {"r²SCAN": 0.5, "HSE06": 0.36, "DD-PBE0": 0.04, "HISS": 0.12, "HSE06, relaxed": 0.33}, "methods_agree_on_its_sign": true, "notes": ["The defect was undone at 28 minima of charge +2, and gains of up to 0.32 eV were added back at 8 of all 450.", "The form that was kept after the search lies about as low, or lower."], "run_times": ["rough r²SCAN relaxations of a search, in our DFT code, 126 runs (179 atoms): 92 to 3,171 s each on 4 vCPUs (AMD EPYC, Intel Xeon).", "relaxations with a learned potential, and not DFT, 2 runs (179 atoms): 89 to 90 s each on one shared H100.", "anneals by molecular dynamics, and relaxations with a learned potential, and not DFT, 2 runs (179 atoms): 321 s each on one shared H100.", "r²SCAN single points at the search's sites, with the search for lower states, in our DFT code, 7 runs (179 atoms): 14 to 104 s each on one H100.", "r²SCAN relaxation and single point, in our DFT code, 12 runs (179 to 180 atoms): 231 to 766 s each on 8 vCPUs (AMD EPYC, Intel Xeon).", "single points in HSE06, DD-PBE0, HISS, with the search for lower states, in our DFT code, 26 runs (179 to 180 atoms): 41 to 84 s each on one H100.", "HSE06 relaxation and single point, in our DFT code, 10 runs (179 atoms): 21 to 38 s each on one H100.", "single points in HSE06, DD-PBE0, HISS, with the search for lower states, in our DFT code (180 atoms): 37 s on one H200.", "HSE06 relaxation and single point, in our DFT code (180 atoms): 20 s on one H200.", "rough r²SCAN relaxations of a search, in our DFT code (180 atoms): 71 s on 8 vCPUs (AMD EPYC).", "single points in r²SCAN, HSE06, DD-PBE0, HISS, with the search for lower states, in our DFT code (180 atoms): 144 s on one H200.", "single points in HSE06, with the search for lower states, in our DFT code (180 atoms): 40 s on one H200.", "the whole cell's rough r²SCAN force constants, by finite differences, in our DFT code, 25 runs (179 to 180 atoms): 134 to 203 s each on one H100.", "r²SCAN saddle search and single point, in our DFT code, 15 runs (179 atoms): 222 to 831 s each on 8 vCPUs (AMD EPYC, Intel Xeon).", "HSE06 saddle search and single point, in our DFT code, 13 runs (179 atoms): 32 to 42 s each on one H100.", "the molecule O₂ in each method, in our DFT code (2 atoms): 43 s on one H200."]}